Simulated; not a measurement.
{"formula": "YAgTe2", "space_group": "P-42_1m", "property": "point defect", "of": {"defect": "interstitial Ag"}, "method": {"name": "r²SCAN+rVV10 supercell at one k-point, searched from several starting structures in PBEsol, corrected for its size, and set against HSE06's band edges", "program": "VASP 6.6.1, with our DFT code for the band edges and the permittivity, and pydefect 0.10.1 for the correction", "known_error": "This sort of defect wasn't checked systematically, but donors' levels deeper than 0.1 eV were 0.4 eV from measured ones on average, and anion vacancies' 0.6 eV; formation energies were 0.5 eV off for Schottky and Frenkel pairs, nearly all in halides, and a like calculation of neutral oxygen vacancies was 0.8 eV off."}, "notes": ["Charges from +3 to −1 were calculated, in a supercell of 48 atoms whose images lie 10.1 Å apart. There, at one mean-value k-point, away from Γ, VASP relaxed 13 defect structures with PBEsol, and then, with r²SCAN+rVV10, the best at each charge that the defect held. A relaxation stops, often at its first step in the second functional, once it is predicted to gain under 4 meV more in the first or 8 meV in the second, and that gain is counted. One that runs out of steps may have up to 50 meV left. The size correction (after Kumagai and Oba) uses a static permittivity of 16.3 to 17.8 by axis.", "Where Ag has a partly filled d or f shell, its levels are less sure, since r²SCAN misplaces such a shell.", "Only its likeliest places were calculated, so a lower one may have been missed. Only the nearest neighbours are listed, so longer bonds may be left out.", "The remaining notes are on the crystal's structure and ground state.", "r²SCAN+rVV10 puts Cu's and Ag's filled d levels too high, so such a compound's gap is typically 0.6 to 1.1 eV too narrow, and can close."], "caution": "The crystal's structure or ground state is in some doubt; see the notes after the results.", "structure": {"cell": {"a": 7.114, "c": 4.633}, "sites": [["Ag", "2a", 0, 0, 0], ["Y", "2c", 0, 0.5, 0.2001], ["Te", "4e", 0.2026, 0.7026, 0.7129]], "relaxed_in": "r²SCAN+rVV10", "starting_structure": "a calculated one from the Materials Project"}, "values": {"host_band_gap_eV": 1.45, "stable_charges": [1, 0], "transition_levels": [{"charges": "+1/0", "above_valence_band_eV": 1.43, "below_conduction_band_eV": 0.02, "kind": "shallow donor"}], "formation_energy_with_fermi_level_at_valence_band_top_eV": {"+1": 0.07, "0": 1.49, "-1": 3.5}, "formation_energy_with_fermi_level_in_mid_gap_eV": 0.79, "growth_for_these_energies": {"favours_the_defect": "most", "chemical_potentials_from_elements_at_0_K_eV": {"Ag": 0.0}, "in_equilibrium_with": ["elemental Ag"]}, "opposite_growth": {"chemical_potentials_from_elements_at_0_K_eV": {"Ag": -0.08}, "in_equilibrium_with": ["solid Ag₂Te from the Materials Project", "solid Y₂Te₃ from the Materials Project", "solid YTe₃ from the Materials Project"], "adds_to_formation_energy_eV": 0.08}}, "ground_state": {"method": "r²SCAN+rVV10", "program": "our DFT code", "energy_above_hull_meV_per_atom": 2, "magnetic_order": "none"}, "notes_on_the_results": {"notes": ["Aligned by the mean electrostatic potential, HSE06's valence-band top lies 0.23 eV below r²SCAN+rVV10's, and its conduction-band bottom 0.15 eV above r²SCAN+rVV10's, whose gap is 1.06 eV with the supercell's settings. These values leave out spin–orbit coupling, which narrows the ground state's gap by 0.03 eV. Unless it is said below, a deep level stays put while those edges move, so its depth changes by that edge's shift.", "The level (+1/0) is shallow: no deeper state of its electron was found by a search that began in PBEsol, and a hydrogen-like model with a calculated band mass of 0.46 free-electron masses binds it by roughly 0.021 eV. No negative state was found to be stable in the gap (though the crossing (+1/−1) lies only 0.27 eV inside the conduction band).", "At a charge of +1, it has 4 Te at 2.76 to 2.96 Å and 2 Ag at 2.83 Å, and one Ag atom has moved 1.0 Å away from it.", "At a charge of −1 it or the atoms near it can rearrange, but the best such structure that was found misses being stable by 0.56 eV where it comes nearest: it has 4 Te at 2.71 to 3.02 Å, 2 Ag at 2.86 Å and 3 Y at 2.98 to 3.21 Å.", "These energies put the crystal 2 meV per atom above its competing phases of other formulas, which is within the functional's error, so it is taken as level with them, which narrows the chemical potentials' range or fixes them.", "The remaining notes are on the crystal's structure and ground state.", "Only estimates put some other structures of this formula higher, so one may still be lower. They rest on stored DFT results in our DFT code's r²SCAN, shifted by a fit to the scale of our DFT code's r²SCAN+rVV10. Only the shift depends on structures that a learned potential relaxed."]}, "run_times": {"this_property": ["Our DFT code, r²SCAN single point, 2 runs (8 atoms): 10 s (48 k-points) and 25 s (160 k-points) on 4 vCPUs.", "Our DFT code, r²SCAN single point with band energies, 5 runs (8 atoms): from 9 s (48 k-points, bands at 6 k-points) to 16 s (48 k-points, bands at 46 k-points) on 4 vCPUs, summing to 64 s.", "Our DFT code, HSE06 single point with band energies (8 atoms, 64 k-points, bands at 2 k-points): 65 s on 16 vCPUs (AMD EPYC).", "Our DFT code, r²SCAN DFPT Γ-point phonons, permittivity and Born charges with their ground state (8 atoms, 90 k-points, further k-points of its own for the field's response): 65 s on 16 vCPUs (AMD EPYC).", "pydefect, finite-size charge corrections, 13 runs: 2 to 3 s each on 4 vCPUs, summing to 28 s.", "Its runs, timed or not, include those on the perfect crystal, and any on an element, but not those behind its hull of competing phases."]}}